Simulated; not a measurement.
{"formula": "SnSe", "space_group": "Pnma", "property": "the electronic and static permittivities, Born charges and optical vibrations at Γ", "method": {"name": "the dielectric response, starting from the crystal as relaxed in revPBE+D3", "program": "our DFT code", "run_in": "revPBE+D3", "as_run": ["Our DFT code calculated the response to a field and the vibrations at Γ by perturbation theory in revPBE+D3, for the relaxed crystal. The k-mesh may be coarse for the vibrations. It wasn't refined further, since a small error in their forces would change the static permittivity by under 4%."], "by_quantity": ["birefringence: revPBE+D3, of the electrons alone, at long wavelengths; in size", "refractive index: revPBE+D3, of the electrons alone, at long wavelengths"], "in_general": "Perturbation theory gives the electronic permittivity and, except in most magnets, the Born charges. Where it can't take the ground state's functional, another stands in. Harmonic vibrations give the ions' part. Against measurements, r²SCAN's electronic permittivity was typically 5% off (HSE06's 2%), at worst 31% high or 66% low, and the top frequency 3%. Across 120 crystals, r²SCAN's static permittivity was typically 4% off below 20, and 21% above. Our DFT code gives the electrons' response and force constants. A repeat uses VASP. Our own scripts take slopes where runs give only forces or Berry phases, impose symmetry and sum rules, find the modes, and apply Gonze and Lee's formulas.", "caveats": ["In our tests r²SCAN's ε∞ was 7% above measurement in GaAs, but 29% in Cu₂O, whose band edge has d states."]}, "notes": ["Our DFT code calculated the response to a field and the vibrations at Γ by perturbation theory in revPBE+D3, for the relaxed crystal. The k-mesh may be coarse for the vibrations. It wasn't refined further, since a small error in their forces would change the static permittivity by under 4%."], "caution": "Some of these results are doubtful; see the notes after them.", "values": {"electronic_permittivity": 24.84, "static_permittivity": 65.0, "refractive_index": 4.984, "birefringence": 0.834, "lowest_optical_vibration_at_Γ_in_cm⁻¹": 31, "highest_vibration_at_Γ_without_the_longitudinal_shift_in_cm⁻¹": 184, "highest_vibration_at_Γ_with_the_longitudinal_shift_in_cm⁻¹": 184}, "structure": {"cell": {"a": 11.401, "b": 4.152, "c": 4.32}, "sites": [["Sn", "4c", 0.1168, 0.25, 0.0827], ["Se", "4c", 0.3574, 0.25, 0.0206]], "relaxed_in": "revPBE+D3", "starting_structure": "a calculated one from the Materials Project"}, "notes_on_the_results": {"notes": ["Electronic permittivity ε∞, with the ions held: 20.91 along a, 29.23 along b and 24.36 along c, with a mean of 24.84. Well below the gap and above the vibrations, the mean gives a refractive index of 4.984, and the birefringence is 0.834. Light that passes straight through the layers has indices of 4.936 and 5.407, which differ by 0.471. In revPBE+D3, whose gaps are usually too narrow, the least direct gap is only 0.42 eV, so the index and the figures that follow from it may be too large. In our tests r²SCAN's ε∞ was 7% above measurement in GaAs, but 29% in Cu₂O, whose band edge has d states.", "Born charges in e, as means over directions: Sn +4.43 (principal values +3.85, +4.46 and +4.96), Se −4.43 (principal values −4.96, −4.67 and −3.64).", "Static permittivity, with the ions free and the cell held: 40.5 along a, 97.2 along b and 57.3 along c, with a mean of 65.0. For a field straight across the layers it is 40.5. Of the 40.2 that the ions add to the mean, 22.7 comes from the vibration at 86 cm⁻¹ (kinetic energy 60% Se and 40% Sn), 9.19 from that at 114 cm⁻¹ (58% Se and 42% Sn) and 6.36 from that at 129 cm⁻¹ (60% Se and 40% Sn). The lowest vibration that adds 0.1 or more is at 49 cm⁻¹ (80% Sn and 20% Se), and adds 0.13. The polar vibrations' mean frequency, weighted by what each adds and taken over inverse squares, is 94 cm⁻¹.", "Optical vibrations at Γ, without the longitudinal shift, run from 31 to 184 cm⁻¹, and number 21. The lowest one's kinetic energy is 80% Sn and 20% Se, and the highest one's 63% Se and 37% Sn. With the field that a long polar wave brings, the polar vibrations reach 178 cm⁻¹ at most, so the highest frequency is still the 184 of one that isn't polar."], "on_the_method": {"caveats": ["In revPBE+D3, whose gaps are usually too narrow, the least direct gap is only 0.42 eV, so the index and the figures that follow from it may be too large."]}}, "run_times": {"this_calculation": ["Our DFT code, revPBE+D3 DFPT Γ-point phonons, permittivity and Born charges with their ground state (8 atoms, 196 k-points, 2,880-point k-mesh for the field's response in a reduced basis): 6.2 min on 16 vCPUs (Intel Xeon)."]}}